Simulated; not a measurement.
{"material": "amorphous Si₇₈Ge₂₂ oxide", "family": "silicate glasses and oxynitrides", "design": {"base": "Si", "second": "Ge", "second_percent": 22, "third": null, "third_percent": 0, "fourth": null, "fourth_percent": 0, "nitrogen": 0}, "nominal_atomic_percent": {"Ge": 7.33, "O": 66.67, "Si": 26.0}, "method": "One cell of this glass, which learned potentials quenched from the melt and DFT then relaxed. One cell's values scatter about the glass's. Springs kept the hot anions from pairing. So fast a quench leaves more disorder than a real glass has, and the composition may really crystallise or unmix. VASP then calculated the cells in r²SCAN+rVV10 at one k-point, without spin. A cell counts as relaxed if no force is over 0.15 eV/Å. A learned potential proposes how the ions follow a strain or a field, and directions in which it slides are pinned. That can leave one cell's modulus a fifth too high. The moduli are Voigt's averages, an upper bound. Neighbours are counted within 1.32 times the cation's usual distance to its three nearest anions, and their means are over the cations. The mean bond length averages each kind of bond's median. The formation energy is from the elements' crystals and molecules, whose runs had their own cutoff and k-meshes, with no correction. The electrons' responses are plain r²SCAN's. The spectrum is of independent electrons on a finer mesh, with the empty bands raised by HSE06's shift. Tauc's line is fitted where α is 30,000 to 100,000 per cm, and no gap is given where it ends well below the cells' lowest transitions. The index is at 633 nm, from ε∞ in a finite field, with that spectrum's dispersion.", "check_against_measurements": {"summary": "Against measurements on dense films and bulk glasses of oxides and oxynitrides, this method's mean error, and its root-mean-square error in a change, were: density 1% low and 5% (45 cases); Young's modulus 18% low and 21% (29 cases); index 1% high and 3% (34 cases); dielectric constant κ 3% low and 37% (76 cases); Tauc gap 13% low and 23% (31 cases, and 1 with no value). Over amorphous materials of all sorts, they were 1% high and 2% for 50 bond lengths, and 1% high and 13% for 53 coordination numbers. No formation energy or thermal conductivity was compared.", "properties": {"density": {"bar": "met", "least_change_taken_as_resolved": "12%"}, "Young's modulus": {"bar": "missed, with an error in a change of 21% (23% among films), against a bar of 11% and 64% for predicting no change", "least_change_taken_as_resolved": "26%"}, "refractive index": {"bar": "missed, with an error in a change of 4.1% among films, against a bar of 3.5% and 19% for predicting no change", "least_change_taken_as_resolved": "7%"}, "dielectric constant κ": {"bar": "missed, with an error in a change of 37% (45% among films), against a bar of 15% and 90% for predicting no change", "least_change_taken_as_resolved": "57%"}, "Tauc gap": {"bar": "missed, with an error in a change of 23%, against a bar of 9% and 39% for predicting no change", "least_change_taken_as_resolved": "26%"}, "mean bond length": {"bar": "missed, with an error in a change of 2.7% among films, against a bar of 2% and 22% for predicting no change", "least_change_taken_as_resolved": "4%"}, "mean coordination number": {"bar": "missed, with an error in a change of 13% (15% among films), against a bar of 10% and 69% for predicting no change", "least_change_taken_as_resolved": "17%"}}}, "atoms_in_the_cell": {"Ge": 7, "O": 66, "Si": 26}, "density_g_per_cm3": 2.55, "youngs_modulus_gpa": 61.973, "mean_coordination": 4.0, "mean_bond_length_angstrom": 1.645, "formation_energy_ev_per_atom": -2.711, "static_dielectric_constant": 4.094, "refractive_index": 1.496, "tauc_gap_ev": 6.703, "bulk_modulus_gpa": 35.07, "shear_modulus_gpa": 25.704, "electronic_dielectric_constant": 2.213, "hse06_gap_between_levels_at_gamma_ev": 6.481, "failures": [], "structure_from_the_learned_potential": {"cubic_cell_side_angstrom": 11.51, "positions_angstrom": {"Ge": [[3.118, 9.041, 6.974], [10.386, 5.825, 8.619], [10.375, 9.657, 5.792], [9.445, 2.215, 3.236], [4.915, 5.437, 7.438], [10.239, 6.953, 11.353], [1.542, 9.82, 9.347]], "O": [[0.49, 9.703, 1.384], [6.236, 5.05, 3.934], [0.338, 6.596, 0.365], [3.668, 9.413, 5.382], [5.327, 6.434, 6.047], [8.864, 9.783, 4.947], [10.826, 0.03, 0.154], [4.382, 9.577, 2.882], [8.442, 2.927, 8.536], [9.771, 8.498, 0.478], [10.204, 7.232, 9.63], [2.716, 6.014, 10.902], [2.123, 5.649, 1.981], [4.005, 6.277, 8.674], [1.813, 10.718, 10.816], [11.357, 10.151, 9.022], [8.8, 1.747, 11.028], [5.406, 1.709, 7.371], [0.478, 1.065, 8.147], [0.168, 9.52, 4.64], [4.737, 11.156, 9.2], [7.589, 4.503, 10.337], [1.97, 7.729, 6.823], [10.945, 7.883, 2.758], [2.123, 8.161, 9.537], [10.669, 2.807, 4.315], [6.138, 8.758, 1.157], [2.265, 10.862, 3.695], [1.539, 0.626, 1.493], [1.525, 1.795, 3.905], [1.469, 3.29, 8.886], [6.989, 10.072, 3.229], [3.82, 1.162, 2.709], [6.346, 4.665, 8.049], [10.731, 8.283, 6.833], [5.985, 2.664, 2.863], [1.245, 4.093, 0.005], [8.799, 5.447, 8.033], [6.792, 6.781, 11.168], [6.393, 9.083, 9.916], [4.418, 2.292, 5.015], [6.88, 4.733, 1.382], [4.008, 4.051, 6.901], [0.401, 6.888, 4.937], [3.718, 5.985, 4.055], [6.891, 1.124, 9.458], [2.289, 10.322, 7.83], [0.113, 5.932, 7.413], [10.487, 11.124, 6.665], [9.467, 0.516, 8.854], [6.505, 10.675, 7.703], [3.631, 3.712, 2.867], [10.223, 2.108, 1.68], [4.39, 7.895, 10.85], [9.545, 10.174, 2.426], [9.122, 5.793, 0.509], [11.316, 2.231, 10.678], [0.777, 2.948, 6.274], [1.466, 4.372, 4.192], [8.359, 3.568, 3.257], [10.859, 4.597, 9.752], [5.867, 7.611, 3.65], [8.642, 0.714, 3.717], [4.569, 8.745, 7.932], [2.856, 1.751, 7.174], [2.109, 8.291, 3.469]], "Si": [[7.771, 4.396, 8.734], [0.728, 2.99, 4.652], [3.107, 9.516, 3.858], [2.708, 4.948, 3.31], [0.814, 11.046, 0.546], [0.519, 3.564, 10.175], [0.558, 8.114, 3.891], [10.262, 1.547, 0.174], [7.583, 5.454, 0.123], [6.872, 4.023, 2.843], [5.946, 8.146, 11.184], [10.537, 9.103, 1.756], [4.483, 2.453, 3.4], [5.859, 0.546, 8.379], [10.828, 11.463, 8.205], [3.333, 7.11, 9.914], [1.598, 5.601, 0.464], [4.191, 2.466, 6.605], [8.49, 10.594, 3.578], [0.454, 7.232, 6.517], [8.425, 1.588, 9.458], [5.877, 8.982, 2.747], [5.285, 6.281, 4.41], [1.389, 2.273, 7.608], [5.546, 9.78, 8.715], [2.269, 0.751, 2.93]]}}, "structure_relaxed_by_dft": {"cubic_cell_side_angstrom": 11.432, "positions_angstrom": {"Ge": [[3.128, 8.928, 6.883], [10.316, 5.777, 8.532], [10.32, 9.558, 5.768], [9.363, 2.214, 3.261], [4.879, 5.406, 7.4], [10.157, 6.94, 11.243], [1.545, 9.728, 9.268]], "O": [[0.478, 9.62, 1.363], [6.175, 5.02, 3.927], [0.356, 6.636, 0.303], [3.668, 9.298, 5.285], [5.315, 6.433, 6.037], [8.793, 9.685, 4.946], [10.723, 11.427, 0.113], [4.338, 9.504, 2.775], [8.408, 2.876, 8.448], [9.651, 8.48, 0.444], [10.108, 7.203, 9.517], [2.789, 6.016, 10.972], [1.984, 5.656, 2.073], [3.988, 6.202, 8.673], [1.822, 10.648, 10.727], [11.268, 10.01, 8.975], [8.72, 1.744, 10.972], [5.393, 1.734, 7.288], [0.512, 1.006, 8.198], [0.175, 9.431, 4.596], [4.695, 11.058, 9.072], [7.562, 4.443, 10.253], [2.014, 7.586, 6.749], [10.808, 7.816, 2.718], [2.103, 8.066, 9.473], [10.568, 2.852, 4.327], [6.181, 8.707, 1.13], [2.24, 10.788, 3.667], [1.472, 0.64, 1.477], [1.472, 1.78, 3.905], [1.48, 3.269, 8.877], [6.918, 10.043, 3.233], [3.752, 1.181, 2.646], [6.293, 4.588, 7.98], [10.691, 8.168, 6.786], [5.933, 2.656, 2.801], [1.235, 4.114, 0.048], [8.734, 5.401, 7.931], [6.764, 6.739, 11.01], [6.429, 9.054, 9.8], [4.364, 2.285, 4.95], [6.8, 4.749, 1.362], [3.949, 4.05, 6.824], [0.411, 6.796, 4.86], [3.681, 5.993, 4.074], [6.822, 1.11, 9.399], [2.273, 10.203, 7.73], [0.145, 5.819, 7.344], [10.472, 11.037, 6.624], [9.387, 0.468, 8.81], [6.488, 10.624, 7.582], [3.589, 3.742, 2.831], [10.148, 2.032, 1.72], [4.397, 7.94, 10.747], [9.471, 10.147, 2.432], [9.07, 5.766, 0.508], [11.241, 2.227, 10.662], [0.717, 2.872, 6.307], [1.49, 4.337, 4.294], [8.299, 3.58, 3.214], [10.77, 4.579, 9.71], [5.843, 7.581, 3.623], [8.564, 0.73, 3.788], [4.589, 8.643, 7.833], [2.848, 1.725, 7.145], [2.076, 8.221, 3.368]], "Si": [[7.729, 4.34, 8.647], [0.703, 2.968, 4.692], [3.078, 9.434, 3.772], [2.662, 4.95, 3.352], [0.797, 10.961, 0.52], [0.515, 3.558, 10.151], [0.536, 8.031, 3.821], [10.175, 1.517, 0.198], [7.538, 5.421, 0.096], [6.809, 4.022, 2.811], [5.966, 8.13, 11.069], [10.426, 9.06, 1.731], [4.428, 2.461, 3.338], [5.819, 0.552, 8.282], [10.76, 11.346, 8.183], [3.335, 7.069, 9.898], [1.582, 5.618, 0.518], [4.153, 2.464, 6.538], [8.42, 10.538, 3.601], [0.488, 7.117, 6.446], [8.36, 1.558, 9.401], [5.849, 8.941, 2.704], [5.255, 6.272, 4.403], [1.387, 2.227, 7.623], [5.551, 9.705, 8.595], [2.212, 0.757, 2.908]]}}, "run_times": ["melt and quench on the learned potential PET-MAD-S 1.6 (with VASP's single points, to correct its pressure), 6 runs (99 to 102 atoms): 6,815 to 11,525 s each on 4 vCPUs (AMD EPYC).", "r²SCAN+rVV10 relaxation in VASP, 6 runs (99 to 102 atoms): 469 to 2,104 s each on 16 vCPUs (AMD EPYC, Intel Xeon).", "r²SCAN response to a field in VASP, 4 runs (99 to 102 atoms): 1,469 to 5,940 s each on 16 vCPUs (AMD EPYC).", "r²SCAN response to a field in VASP (again, by damped steps, as the Born charges had missed their sum rule), 3 runs (99 to 102 atoms): 2,011 to 2,404 s each on 16 vCPUs (AMD EPYC).", "r²SCAN+rVV10 force constants in VASP, 4 runs (99 to 102 atoms): 943 to 1,245 s each on 16 vCPUs (AMD EPYC, Intel Xeon).", "r²SCAN+rVV10 elastic constants in VASP, 6 runs (99 to 102 atoms): 1,297 to 2,685 s each on 16 vCPUs (AMD EPYC, Intel Xeon).", "HSE06 levels in VASP, 4 runs (99 to 102 atoms): 192 to 416 s each on 16 vCPUs (AMD EPYC).", "r²SCAN optical spectrum in VASP, 4 runs (99 to 102 atoms): 545 to 794 s each on 16 vCPUs (AMD EPYC)."]}